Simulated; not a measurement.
{"formula": "VCoGa", "space_group": "P6_3/mmc", "property": "electric field gradients and quadrupole couplings", "method": {"name": "r²SCAN", "program": "dft", "known_error": "In our tests on 74 crystals, none a known magnet or with a U, 83 quadrupole couplings lay typically 10% from the measured ones, but small ones can be far off, and in four salts with nearly degenerate d orbitals Fe's Mössbauer splittings were mostly 1.6 to 3 times too large."}, "notes": ["The gradients are for atoms at rest. Vzz is the tensor's principal value of largest size. A coupling is the size of eQVzz/h, for the isotope's tabulated quadrupole moment Q (Stone, IAEA, INDC(NDS)-0833, 2021).", "The gradients are those of the magnetic state, whose order, uneven filling of the orbitals or slight distortion can give a site a gradient or an asymmetry that the structure's symmetry forbids. Where it makes a site's atoms differ, the largest is given. An NQR line leaves out the hyperfine field of that order, which would split it.", "The remaining notes are on the crystal's structure and ground state.", "r²SCAN puts the magnetic metals Cr, Fe and Co too low in energy beside many of their compounds, so one that has been made can seem unstable, most of all where that element is among its competing phases."], "caution": "Some of these results are doubtful; see the notes after them.", "structure": {"cell": {"a": 4.148, "c": 4.918}, "sites": [["V", "2a", 0, 0, 0], ["Co", "2c", "1/3", "2/3", 0.25], ["Ga", "2d", "1/3", "2/3", 0.75]], "relaxed_in": "r²SCAN", "starting_structure": "a calculated one from the Alexandria database"}, "values": {"sites": {"V": {"Vzz_1e21_V_per_m2": -3.58, "asymmetry": 0.0, "isotope": "51V", "quadrupole_coupling_size_MHz": 4.5, "highest_NQR_line_MHz": 0.964}, "Co": {"Vzz_1e21_V_per_m2": 1.82, "asymmetry": 0.0, "isotope": "59Co", "quadrupole_coupling_size_MHz": 18.5, "highest_NQR_line_MHz": 3.97}, "Ga": {"Vzz_1e21_V_per_m2": 3.58, "asymmetry": 0.0, "Vzz_axis": "along c (towards a neighbouring Co)", "isotope": "69Ga", "quadrupole_coupling_size_MHz": 14.8, "highest_NQR_line_MHz": 7.39}}}, "ground_state": {"method": "r²SCAN", "program": "dft", "energy_above_hull_meV_per_atom": 113, "magnetic_order": "antiferromagnetic", "kind_of_order_is_decided_in_this_method": false}, "notes_on_the_results": {"notes": ["By Löwdin's projections, Ga's p orbital along the axis of Vzz holds 0.87 electrons, and the two across it 0.94 each on average. These counts move charge from anions to cations, so they compare only between sites with like neighbours, and to about 0.03 electron. In our tests an imbalance of under 0.2 electron followed the gradient poorly.", "At V and Co, a coarser mesh of k-points may change the gradient by up to a quarter, or by 0.04 × 10²¹ V/m² where it is small.", "The remaining notes are on the crystal's structure and ground state.", "The magnetic order is undecided, since the lowest states are too close to rank with confidence. DFT often gives a metal weak moments that the real one lacks, so this one's may not be real."]}, "run_times": {"this_property": ["r²SCAN single point with electric field gradients (6 atoms, 6,800 k-points, spin-polarised): 67 s on 16 vCPUs (AMD EPYC).", "r²SCAN single point with electric field gradients (6 atoms, 2,925 k-points, spin-polarised): 2.0 min on 4 vCPUs (AMD EPYC).", "r²SCAN single point (6 atoms, 1,440 k-points, spin-polarised): 87 s on 4 vCPUs (AMD EPYC).", "Together these used 32 vCPU-minutes."]}}